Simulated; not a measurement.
{"property": "core-level binding energies and their shifts (XPS)", "surface": "bare Rh(111)", "species": "HBr (hydrogen bromide), after a reaction on the surface. It is split into Br (bonded to the surface's Rh) and H (bonded to the surface's Rh). Within the adsorbate 1 Br–H bond opened.", "structure_from": "r²SCAN+rVV10 in our DFT code relaxed it, after a search with a learned potential. That search was for the whole adsorbate and met this product on the way, so other products may lie lower, and the barrier to it wasn't calculated. In that functional it lies at -2.50 eV from the clean slab and the free adsorbate.", "series": ["Core levels of the products of the adsorption of the hydrides of Ge, As, Se and Br on bare Rh(111), changing the element", "Core levels of the products of the adsorption of the hydrogen halides on bare Rh(111), changing the halogen", "Core levels of the products of the adsorption of HBr on the close-packed faces of bare metals, changing the metal"], "slab": "The slab was cut from the bulk crystal, with 4 atomic layers. The lowest 2 are held at the bulk's places. Here its cell has 64 Rh, Br and H in all, on 0.99 nm², which makes 1.01 of the added species per nm².", "definition": "A binding energy is the energy that takes one electron out of that atom's core shell, with the other electrons relaxed and the nuclei held, as in the main line of an X-ray photoelectron spectrum (XPS). It counts from the Fermi level. For a shift from a gas, the clean face's work function is added. A shift is this line less the other, so that a positive one is a higher binding energy. Its initial-state part is the change in the depth of the shell's Kohn–Sham level without a hole, and its final-state part is the rest, which is negative where the hole is better screened. Satellites, multiplets and vibrations are left out.", "method": "Plane-wave PAW DFT in VASP 6.6.1, in r²SCAN, RPBE and PBEsol, all on that one structure, with a cutoff of 450 eV, real-space projectors, Gaussian smearing of 0.15 eV, a Γ-centred 3×3 mesh, and the Coulomb kernel cut off across the vacuum. The PAW files are Rh, Br_GW and H. Each energy is the difference of two self-consistent total energies, with and without the hole (ΔSCF). The hole is spherical and has no spin, and the rest of the core is frozen. The runs have no spin. The electron goes to the Fermi level. Our own classical correction, for a charge and its mirror image with the calculated dipole, takes out the repulsion of the hole's periodic images. Charges are Bader's, from critic2, and count the hole's own. They're only a rough guide to a shift, since a hole makes its atom's basin swell, and the border between two atoms of one element moves easily. So a species' gain of Bader electrons overstates what the hole draws from the slab, most of all where its atom is bonded to the surface. A bond here is a distance within about 0.4 Å of the sum of two covalent radii.", "scale": "The calculation gives only differences, so each functional is made to match one measured line of each element, which no shift depends on: Br 3d5/2 at 77.36 eV in HBr gas (as given by Beach, 1985); Rh 3d5/2 at 307.2 eV from the Fermi level in rhodium (as given by the X-Ray Data Booklet).", "known_errors": "Our lab check was on faces of metals, clean and with atoms or small molecules. r²SCAN missed 19 measured shifts of the substrate's own top atoms by 0.07 eV on average, or 20% of their mean size (RPBE by 0.06 eV and PBEsol by 0.06 eV), and by 0.1 at most, and had the right sign in 15 of the 15 of 0.2 eV or more. It missed 34 binding energies by 0.20 eV on average, or 0.05% (RPBE by 0.26 eV and PBEsol by 0.27 eV), and by 0.7 at most. In a change of those from one species or surface to another it missed by 0.29 eV, or 23% of the changes' mean size. That met our own marks. On the molecules by which we chose the PAW files, r²SCAN's shifts differed on average from those of all-electron PySCF, whose whole core relaxes, by 0.08 eV for Br (3%; 4 molecules; 0.01 eV in the final-state part alone). No all-electron calculation has tested the frozen core of Rh. In tests on Al, Cu or Ru, a line moved by 0.02 eV on average and 0.07 at most with the holes twice as far apart, at the same coverage (6 holes, in PBEsol); by 0.01 eV on average and 0.02 at most with a finer k-mesh (6 holes, in PBEsol); by 0.04 eV on average and 0.14 at most with a cutoff of 600 eV and exact projectors (6 holes, in r²SCAN). At the top of a tall species the holes' distance moved one by 0.11 eV. No thicker slab of a metal was tested. No shift of a surface species from a free molecule was checked against measurements, and such a one also has the error of the face's vacuum level. The lines are for this coverage, and include the field of the species in the other cells. In three PBEsol tests outside metals, a quarter of the coverage moved a line by 0.14 to 0.37 eV, or 14 to 27% of the species' change to the vacuum level. A line also depends on its structure: bonds 0.02 Å shorter moved one molecule's Hf 4f by 0.22 eV.", "substrate": {"about": "Its own lines are of a hole in a supercell of 64 atoms of the bulk crystal, at the slab's calculated lattice. The scales' crystals have lattices of their own, so even a pure metal's line can differ a little from the one that sets its scale.", "binding_energy_eV": {"Rh 3d5/2": {"r²SCAN": 307.22, "RPBE": 307.22, "PBEsol": 307.22}}, "clean_face's_work_function_eV": {"r²SCAN": 5.14, "RPBE": 4.97, "PBEsol": 5.29}, "work_function_with_the_species_in_r²SCAN_eV": 5.04}, "lines": [{"line": "Br 3d5/2", "atom": "Br1", "which_is": "Br, bonded to 3 Rh of the surface", "atoms_like_it_with_itself": 1, "bond_lengths_ang": {"surface Rh": [2.53, 2.54, 2.54]}, "height_over_the_clean_face's_outermost_heavy_atom_ang": 2.0, "binding_energy_eV": {"r²SCAN": 69.08, "RPBE": 69.2, "PBEsol": 69.2}, "shifts": [{"from": "free HBr's Br bonded to H", "eV": {"r²SCAN": -3.14, "RPBE": -3.19, "PBEsol": -2.88}, "initial-state_part_in_r²SCAN_eV": 1.09, "final-state_part_in_r²SCAN_eV": -4.23}], "in_r²SCAN": {"bader_charge_without_and_with_the_hole_e": [-0.27, 0.07], "species'_gain_of_bader_electrons_with_the_hole": 0.67, "correction_for_the_hole's_images_already_included_eV": -0.01}}, {"line": "Rh 3d5/2", "atom": "Rh2", "which_is": "surface Rh bonded to 9 Rh, and to Br of the species", "atoms_like_it_with_itself": 3, "bond_lengths_ang": {"Rh": "2.62 to 2.77", "species Br": [2.53]}, "height_over_the_clean_face's_outermost_heavy_atom_ang": 0.0, "binding_energy_eV": {"r²SCAN": 306.88, "RPBE": 306.88, "PBEsol": 306.88}, "shifts": [{"from": "the substrate's own line", "eV": {"r²SCAN": -0.34, "RPBE": -0.34, "PBEsol": -0.34}, "initial-state_part_in_r²SCAN_eV": -0.41, "final-state_part_in_r²SCAN_eV": 0.07}], "in_r²SCAN": {"bader_charge_without_and_with_the_hole_e": [0.03, -0.09], "correction_for_the_hole's_images_already_included_eV": 0.0}}, {"line": "Rh 3d5/2", "atom": "Rh3", "which_is": "surface Rh bonded to H and 9 Rh", "atoms_like_it_with_itself": 3, "bond_lengths_ang": {"H": [1.84], "Rh": "2.63 to 2.73"}, "height_over_the_clean_face's_outermost_heavy_atom_ang": 0.0, "binding_energy_eV": {"r²SCAN": 306.81, "RPBE": 306.8, "PBEsol": 306.79}, "shifts": [{"from": "the substrate's own line", "eV": {"r²SCAN": -0.41, "RPBE": -0.42, "PBEsol": -0.43}, "initial-state_part_in_r²SCAN_eV": -0.46, "final-state_part_in_r²SCAN_eV": 0.05}], "in_r²SCAN": {"bader_charge_without_and_with_the_hole_e": [-0.01, -0.12], "range_of_the_like_atoms'_initial-state_shifts_from_this_one_eV": [-0.1, 0.0], "correction_for_the_hole's_images_already_included_eV": 0.0}}], "agreement_of_the_functionals": {"shifts_whose_sign_they_agree_on": 3, "shifts_whose_sign_they_disagree_on": 0, "their_mean_span": "0.11 eV, or 9% of the shifts' mean size"}, "clean_face's_top_atoms'_binding_energies_in_r²SCAN_eV": ["Rh bonded to 9 Rh, 0.0 Å deep: 306.79", "Rh bonded to 12 Rh, 2.2 Å deep: 307.41"], "structure": {"about": "In Å, with z along the outward normal. The atoms with lines are numbered, and the rest of the species and the slab's nearest atoms follow.", "cell_ang": [[10.714, 0.0, 0.0], [-5.357, 9.279, 0.0], [0.0, 0.0, 19.0]], "atoms": ["Br1 0.00 0.00 0.00", "Rh2 -1.38 0.80 -1.97", "Rh3 1.35 5.44 -1.97", "H 1.38 3.86 -1.03", "Rh 1.39 0.78 -1.98", "Rh 0.02 -1.59 -1.97", "Rh -2.65 1.54 -4.14", "Rh 2.66 7.72 -2.01", "Rh -2.67 3.10 -2.01", "Rh 0.01 7.73 -2.01", "Rh -4.02 0.78 -2.01", "Rh 0.02 6.18 -4.16", "Rh 2.69 6.19 -4.16", "Rh 1.35 3.86 -4.15", "Rh -1.32 -0.77 -4.16", "Rh -0.01 3.12 -1.97", "Rh -1.34 5.42 -2.01", "Rh 4.04 5.41 -2.01", "Rh 0.01 1.54 -4.15", "Rh 2.73 3.08 -1.97"]}, "run_times": ["the ground state of a slab in VASP, in PBEsol and then RPBE and then r²SCAN (66 atoms): 1,501 s on 16 vCPUs (AMD EPYC).", "a core hole of a slab in VASP, in PBEsol and then RPBE and then r²SCAN, 3 runs (66 atoms): 2,068 to 2,108 s each on 16 vCPUs (AMD EPYC, Intel Xeon)."]}